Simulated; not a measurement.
{"formula": "Li2CaZrCl8", "space_group": "P-1", "property": "effective masses", "method": {"name": "r²SCAN+rVV10 without spin–orbit coupling or phonons, as the bare bands' conductivity masses, averaged over each edge's carriers at 300 K", "program": "The DFT code and BoltzTraP2 26.3.1", "known_error": "We have no test on bands as narrow as its holes', whose masses depend strongly on the functional, and whose real carriers often hop as small polarons, while in our tests the electrons' masses of 12 semiconductors were 8% off HSE06's."}, "notes": ["A carrier's mass is the harmonic mean over directions.", "The distance to the next band is the least at one k-point, among the states within 0.1 eV of the edge.", "Values are capped at 50 mₑ. A heavier mass is only rough, and the interpolation's noise can make it far too light.", "Coordinates of k are in the reciprocal axes of the conventional cell.", "The remaining notes are on the crystal's structure and ground state.", "The gap of a halide in r²SCAN+rVV10 is typically 25 to 35% too narrow, by our tests."], "structure": {"cell": {"a": 6.342, "b": 6.386, "c": 7.908, "alpha": 72.54, "beta": 89.09, "gamma": 78.55}, "sites": [["Li", "2i", 0.4583, 0.3523, 0.184], ["Ca", "1a", 0, 0, 0], ["Zr", "1b", 0, 0, 0.5], ["Cl", "2i", 0.1219, 0.2246, 0.6697], ["Cl", "2i", 0.1013, 0.2531, 0.2111], ["Cl", "2i", 0.3588, 0.7615, 0.5361], ["Cl", "2i", 0.3924, 0.7404, 0.0608]], "relaxed_in": "r²SCAN+rVV10", "starting_structure": "a calculated one from the Alexandria database"}, "values": {"electron_mass_mₑ": 2.9, "electron_masses_by_direction_mₑ": {"along c": 1.3, "at 14° from the normal to the ac plane": 4.2, "at 3° from the normal to the bc plane": "over 50"}, "electron_density_of_states_mass_mₑ": 4.3, "effective_density_of_conduction_states_at_300_K_per_cm3": 2.3e+20, "conduction_bottom_at": "zone-boundary point k = (0, 0.5, 0)", "distance_to_the_next_conduction_band_eV": 0.2, "hole_mass_mₑ": 5.4, "hole_masses_by_direction_mₑ": {"at 11° from [110]": 2.9, "at 16° from [1−10]": 6.7, "at 11° from the normal to the ab plane": 15}, "hole_density_of_states_mass_mₑ": 5.5, "effective_density_of_valence_states_at_300_K_per_cm3": 3.2e+20, "valence_top_at": "Γ", "distance_to_the_next_valence_band_eV": 0.06}, "ground_state": {"method": "r²SCAN+rVV10", "program": "dft", "energy_above_hull_meV_per_atom": 48, "magnetic_order": "none"}, "notes_on_the_results": {"notes": ["Electrons, whose edge lies at the zone-boundary point k = (0, 0.5, 0): 1.30 mₑ along c, 4.19 at 14° from the normal to the ac plane and 79 at 3° from the normal to the bc plane, with a harmonic mean of 2.95. Their density-of-states mass, with all bands and valleys, is 4.35 mₑ. At the edge's own wavevector, the next band lies 0.37 eV higher. Among the states within 0.1 eV of the edge, that vertical distance falls to about 0.20 eV."]}, "run_times": {"this_property": ["r²SCAN+rVV10 single point with band energies, 5 runs (12 atoms, 36 k-points): from 11 s (bands at 226 k-points) to 20 s (bands at 100 k-points) on 16 vCPUs, summing to 83 s.", "BoltzTraP2, band interpolation and Boltzmann transport (12 atoms, 8 bands, 592 irreducible k-points): 7 s on 4 vCPUs (AMD EPYC).", "Together these used 23 vCPU-minutes."]}}